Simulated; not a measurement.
{"formula": "Ba3GeCl2", "space_group": "C2/c", "property": "band gap", "method": {"name": "HSE06, without phonons or spin–orbit coupling, but for the values that name the coupling", "program": "dft", "known_error": "In our tests on 27 semiconductors to which it gave under 1 eV, HSE06 missed the measured gap by 0.2 eV on average."}, "notes": ["The change that spin–orbit coupling makes to the gap is from HSE06 made self-consistent with it.", "Coordinates of k are in the reciprocal axes of the conventional cell."], "caution": "Some of these results are doubtful; see the notes after them.", "structure": {"cell": {"a": 7.978, "b": 13.959, "c": 8.152, "beta": 109.72}, "sites": [["Ba", "4c", 0.25, 0.25, 0], ["Ba", "8f", 0.2388, 0.0787, 0.5008], ["Ge", "4e", 0, 0.9112, 0.25], ["Cl", "4e", 0, 0.25, 0.25], ["Cl", "4e", 0, 0.5836, 0.25]], "relaxed_in": "r²SCAN+rVV10", "starting_structure": "a calculated one from the Alexandria database"}, "values": {"band_gap_eV": 0.17, "gap_type": "indirect", "valence_top_at": "Γ", "conduction_bottom_at": "zone-boundary point k = (0, 1, 0)", "least_direct_gap_eV": 0.27, "least_direct_gap_at": "zone-boundary point k = (0.5, 0.5, −0.5)", "band_gap_with_spin_orbit_eV": 0.17, "least_direct_gap_with_spin_orbit_eV": 0.26}, "ground_state": {"method": "r²SCAN+rVV10", "program": "dft", "energy_above_hull_meV_per_atom": 19, "band_gap_eV": 0.0, "magnetic_order": "none"}, "notes_on_the_results": {"notes": ["In so narrow a gap the coupling may have inverted the bands, which this calculation doesn't check.", "The remaining notes are on the crystal's structure and ground state.", "The ground state's bands, in r²SCAN+rVV10, touch or overlap only slightly, and that functional can close a real gap."]}, "run_times": {"this_property": ["HSE06 single point with band energies, 2 runs (12 atoms, 36 k-points): 27 s (bands at 6 k-points) and 29 s (bands at 7 k-points) on 32 vCPUs (Intel Xeon).", "HSE06 single point with band energies, 6 runs (12 atoms): from 16 s (12 k-points, bands at 8 k-points) to 66 s (3×3×3 k-mesh, bands at 8 k-points) on 16 vCPUs, summing to 3.9 min.", "r²SCAN+SOC single point with band energies (12 atoms, 80 k-points, with a search for the band edges over many further k-points): 44 s on 16 vCPUs (Intel Xeon).", "HSE06+SOC single point with band energies, 3 runs (12 atoms, 3×3×3 k-mesh): from 1.8 min (bands at 8 k-points) to 2.1 min (bands at 2 k-points) on 32 vCPUs (Intel Xeon), summing to 6.0 min.", "r²SCAN single point, 2 runs (12 atoms): 11 s (3×3×3 k-mesh) and 26 s (100 k-points) on 4 vCPUs (Intel Xeon).", "r²SCAN single point (12 atoms, 240 k-points): 14 s on 16 vCPUs (Intel Xeon).", "r²SCAN single point with band energies, 2 runs (12 atoms, 5×5×5 k-mesh): 7 s (bands at 45 k-points) and 30 s (bands at 196 k-points) on 16 vCPUs.", "Together these used 5.2 vCPU-hours."]}}